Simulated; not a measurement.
{"formula": "Li2PuTiF8", "space_group": "I-4", "property": "relaxed structure and formation energy", "method": {"name": "r²SCAN+U (U = 1 eV on Pu and 1.4 eV on Ti)", "program": "dft", "known_error": "On 18 oxides and halides of Np and Pu in our tests, each left out of the fit of its elements' energies, it missed measured formation enthalpies by 0.04 eV per atom on average, but, partly against estimated enthalpies, it put some halides 0.05 to 0.27 too low."}, "notes": ["A learned potential took the relaxation's first steps, and DFT finished it. No distortion of lower symmetry was looked for, except any that an order of spins or orbitals brings, so the crystal may be unstable against one.", "The values with spin–orbit coupling rest on a further run, with no atom moved and the spins started along c. All the others leave it out.", "The hull is built from a list of measured and predicted phases of these elements, in the same method. Most of those were relaxed by a learned potential and then loosely by DFT, which in a few left the potential's cell as it was.", "The energies of the metals with a U, and of O₂, F₂ and Cl₂, each have a shift that is fitted to measured formation enthalpies.", "In our tests on fluorides of Cr and Co, the method favoured the metal's higher valence by about 0.2 eV per metal atom, which bears on the energy above the hull.", "The density takes Pu's mass number as 244.", "A label such as Li1 counts that element's sites, in the structure's order.", "The formation energy is relative to bcc Li, Pu's fitted energy, Ti's fitted energy and F₂'s fitted energy.", "Our list of phases has no other structure of this formula, so none was compared.", "The moments on plutonium are the spins alone, without the orbital moment, which opposes the spin and is usually as large or larger. The real moments on plutonium, and their order, may be quite different, or they may vanish. With five 5f electrons plutonium's real moment is about 1 μB at most, and with six it is zero, so a larger spin here doesn't mean a larger real moment.", "Plutonium has no stable isotope, so this crystal is radioactive.", "The formation energy isn't corrected for spin–orbit coupling.", "In our tests on five chlorides and bromides, the gap in r²SCAN with a U was up to 1.5 eV too narrow. We have tested no fluoride, whose gap may be several eV too narrow.", "With spin–orbit coupling a gap in r²SCAN+U is usually too narrow, so it needn't be nearer the real one than the gap without.", "r²SCAN+U can choose the wrong magnetic order, or give one to a crystal that really has none."], "caution": "Some of these results are doubtful; see the notes after them.", "structure": {"cell": {"a": 5.135, "c": 10.558}, "sites": [["Li", "2a", 0, 0, 0], ["Li", "2c", 0, 0.5, 0.25], ["Pu", "2b", 0, 0, 0.5], ["Ti", "2d", 0, 0.5, 0.75], ["F", "8g", 0.1403, 0.288, 0.9086], ["F", "8g", 0.1872, 0.7801, 0.3229]], "relaxed_in": "r²SCAN+U (U = 1 eV on Pu and 1.4 eV on Ti)", "before_relaxation": {"source": "a calculated one from the Alexandria database", "space_group": "I-4", "cell": {"a": 5.211, "c": 10.602}, "sites": [["Li", "2a", 0, 0, 0], ["Li", "2c", 0, 0.5, 0.25], ["Pu", "2b", 0, 0, 0.5], ["Ti", "2d", 0, 0.5, 0.75], ["F", "8g", 0.1439, 0.2907, 0.908], ["F", "8g", 0.1907, 0.781, 0.3243]]}}, "values": {"formation_energy_eV_per_atom": -3.651, "energy_above_hull_meV_per_atom": 54, "band_gap_eV": 1.58, "gap_is_direct": true, "least_direct_gap_eV": 1.58, "density_g_per_cm3": 5.46, "volume_Å3_per_atom": 11.6, "magnetic_order": "ferromagnetic", "kind_of_order_is_decided_in_this_method": false, "net_moment_μB_per_formula_unit": 6.0, "band_gap_with_spin_orbit_eV": 1.18, "dimensions_of_bonding": 3, "is_polar": false, "nearest_neighbours_Å": {"Li–F": 1.89, "Ti–F": 2.11, "Pu–F": 2.35}, "neighbours": {"Li1": "4 F at 1.91 Å [LiF₄ tetrahedron, angles 105 to 119°]", "Li2": "4 F at 1.89 Å [LiF₄, with angles of 100 and 132°]", "Pu": "8 F (4 at 2.35 and 4 at 2.39 Å) [PuF₈ triangular dodecahedron]", "Ti": "8 F (4 at 2.11 and 4 at 2.12 Å) [TiF₈ triangular dodecahedron]", "F1": "1 Li at 1.91 Å, 1 Ti at 2.12 Å and 1 Pu at 2.35 Å", "F2": "1 Li at 1.89 Å, 1 Ti at 2.11 Å and 1 Pu at 2.39 Å"}, "shortest_distances_of_other_pairs_Å": {"Li–Pu": 3.63, "Li–Ti": 3.63, "Li–Li": 3.68, "Pu–Ti": 3.68}, "lowest_mixture_of_other_formulas": [{"formula": "LiTiF4", "space_group": "Cmmm", "share_of_atoms": 0.5, "formation_energy_eV_per_atom": -3.531, "structure_is_by_analogy": true}, {"formula": "PuF3", "space_group": "P6_3cm", "share_of_atoms": 0.333, "formation_energy_eV_per_atom": -4.229, "structure_is_by_analogy": true}, {"formula": "LiF", "space_group": "Fm-3m", "share_of_atoms": 0.167, "formation_energy_eV_per_atom": -3.182, "structure_is_from": "the Materials Project"}], "energy_above_that_mixture_meV_per_atom": 54}, "notes_on_the_results": {"notes": ["The lowest orders that were compared lie within 1 meV per magnetic atom of each other, so in this method the crystal would order only below about 10 K, if at all, unless other pairs of spins couple more strongly.", "Through its 4 F, each Li shares corners with 4 Pu and 4 Ti. Through its 8 F, Pu shares edges with 4 Ti, and corners with 8 Li. Through its 8 F, Ti shares edges with 4 Pu, and corners with 8 Li.", "The magnetic order is undecided, since the lowest states are too close to rank with confidence.", "An order of the f orbitals strains the crystal by up to 0.6% and shifts atoms by up to 0.05 Å, which is averaged out in the structure that is given. Before that averaging, Pu has 8 F (4 at 2.35, 2 at 2.36 and 2 at 2.41 Å).", "Occupations of the f and d shells' natural orbitals, out of 1 for each spin, with U = 1 eV on Pu and 1.4 eV on Ti: Pu, majority 0.99 × 5, 0.05, 0.03 and minority 0.04, 0.03, 0.02 × 4, 0.01; Ti, majority 0.99, 0.14 × 2, 0.13, 0.12 and minority 0.13, 0.12 × 2, 0.10, 0.05. These 5f orbitals are found without spin–orbit coupling, which would mix them, so the real states are combinations of them.", "The electrons with a U may settle in several states, and this is the lowest that a search found in this cell. The orbitals with a U have less symmetry than the starting structure, and the atoms were free to follow.", "The band gap is direct, at the zone-boundary point k = (0.5, 0.5, 0). Both edges of the gap belong to the majority spin. Here k is in the reciprocal axes of the conventional cell."]}, "run_times": {"relaxation_and_ground_state": ["The learned potential PET-OMat, first guess at the structure, which DFT may not use (12 atoms): 9 s on 4 vCPUs (AMD EPYC).", "r²SCAN+U single point, 19 runs (spin-polarised): from 16 s (12 atoms, 45 k-points, light settings) to 41 s (12 atoms, 75 k-points) on 4 vCPUs (AMD EPYC), summing to 8.3 min.", "r²SCAN+U single point, 8 runs (24 atoms, spin-polarised): from 11 s (24 k-points, light settings) to 2.2 min (144 k-points) on 16 vCPUs, summing to 4.6 min.", "r²SCAN+U search for the lowest filling of the orbitals, 3 runs (12 atoms, 16 k-points, spin-polarised, light settings): 16 to 87 s each on 4 vCPUs (AMD EPYC), summing to 2.2 min.", "r²SCAN+U relaxation, 6 runs (12 atoms, spin-polarised): from 25 s (75 k-points, 3 steps) to 5.0 min (288 k-points, 2 steps) on 16 vCPUs, summing to 10 min.", "r²SCAN+U single point with band energies, 2 runs (12 atoms, 288 k-points, spin-polarised): 34 s (bands at 136 k-points) and 62 s (bands at 36 k-points) on 16 vCPUs.", "r²SCAN+U single point with band energies (12 atoms, 45 k-points, bands at 15 k-points, spin-polarised): 23 s on 4 vCPUs (AMD EPYC).", "r²SCAN+U+SOC single point with band energies, 2 runs (12 atoms, 45 k-points): 66 s (with a search for the band edges over many further k-points) and 2.6 min (bands at 15 k-points) on 16 vCPUs.", "Together these used 6.2 vCPU-hours."]}}